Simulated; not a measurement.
{"formula": "NaNiCo2F8", "space_group": "Cmmm", "property": "orbital make-up of the electronic states", "method": {"name": "r²SCAN+U (U = 2.4 eV on Ni and 2.3 eV on Co), with Löwdin's projections of the states", "program": "our DFT code", "known_error": "In our tests on eleven compounds of Cr to Ni, VASP's U, which acts on other orbitals than our DFT code's, gave the d states 1 to 9 points more of the valence edge, in one made the lowest empty state another band's, and moved the d states' centre up by up to 0.4 eV and the anion's p down by up to 0.6 in the five where those were compared, while another choice of orbitals often changes a share by 10 to 60% of itself."}, "notes": ["Our DFT code projects the states on free atoms' orbitals, made orthogonal by Löwdin's method, and our own script averages over energy, so counts and shares are approximate.", "A shell's centre is the mean energy of the middle 80% of its filled states, over all its element's atoms, and its marks are the means around their 10% and 90% points. Its count includes its share of the bonds, so a formally empty shell has one too.", "What a shell has below the lowest energy that is counted, as in the 2s bands of N, O and F, is left out, so its count can be short.", "Energies are from the valence-band top, and states are counted down to −12 eV. A shell may have gaps between its marks, so its centre is a mean and needn't be a level. Weight in a distant band can pull a mark far out, and the centre too.", "The U lowers the filled states of the shell that it acts on and raises the empty ones, so these figures depend on its size.", "The shares of the highest filled and the lowest empty state are means over any states that are degenerate with them. Those within 0.3 eV can differ, since a flatter band nearby can outweigh that state.", "The rest of the states lies in shells that aren't named, such as most elements' outer s, or in no orbital, as between the atoms. Most metals' empty p shells aren't projected on, so their neighbours' counts and shares take in part of that weight.", "The remaining notes are on the crystal's structure and ground state.", "In our tests on five chlorides and bromides, the gap in r²SCAN with a U was up to 1.5 eV too narrow. We have tested no fluoride, whose gap may be several eV too narrow.", "r²SCAN+U can choose the wrong magnetic order, or give one to a crystal that really has none."], "caution": "The crystal's structure or ground state is in some doubt; see the notes after the results.", "values": {"filled_shells": {"Ni 3d": {"electrons_per_atom": 8.1, "centre_eV": -2.65, "lower_mark_eV": -5.7, "upper_mark_eV": -1.3}, "Co 3d": {"electrons_per_atom": 6.9, "centre_eV": -4.21, "lower_mark_eV": -6.8, "upper_mark_eV": -1.1}, "F 2p": {"electrons_per_atom": 5.7, "centre_eV": -4.0, "lower_mark_eV": -6.1, "upper_mark_eV": -2.2}}, "shares_within_0.3_eV_of_the_valence_band_top_percent": {"Co 3d": 86, "F 2p": 12, "Ni 3d": 1}, "shares_within_0.3_eV_of_the_conduction_band_bottom_percent": {"Co 3d": 82, "F 2p": 17, "Ni 3d": 1, "the rest": 1}, "shares_of_the_highest_filled_state_percent": {"Co 3d": 82, "F 2p": 15, "Ni 3d": 2}, "shares_of_the_lowest_empty_state_percent": {"Co 3d": 85, "F 2p": 14, "the rest": 1}, "other_spins_edge_below_the_valence_band_top_eV": 1.2, "other_spins_edge_above_the_conduction_band_bottom_eV": 3.88, "top_and_bottom_have_opposite_spins": false}, "structure": {"cell": {"a": 6.574, "b": 6.752, "c": 6.318}, "sites": [["Na", "2a", 0, 0, 0], ["Ni", "2d", 0, 0, 0.5], ["Co", "4l", 0, 0.5, 0.251], ["F", "4i", 0, 0.3224, 0], ["F", "4j", 0, 0.3045, 0.5], ["F", "8o", 0.2098, 0, 0.2728]], "relaxed_in": "r²SCAN+U (U = 2.4 eV on Ni and 2.3 eV on Co)", "starting_structure": "a calculated one from the Alexandria database"}, "ground_state": {"method": "r²SCAN+U", "program": "our DFT code", "energy_above_hull_meV_per_atom": 28, "magnetic_order": "ferrimagnetic"}, "notes_on_the_results": {"notes": ["The remaining notes are on the crystal's structure and ground state.", "The electrons with a U may settle in several states, and this is the lowest that a search found in this cell."]}, "run_times": {"this_property": ["Our DFT code, r²SCAN+U single point with density of states (12 atoms, 384 k-points, 1,296-point k-mesh for the density of states, spin-polarised): 34 s on 16 vCPUs (Intel Xeon)."]}}